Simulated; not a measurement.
{"formula": "Sr6ScRu2O12", "space_group": "C2/m", "property": "surface energy and work function", "of": {"face": "(1 0 0)", "termination": "half a plane of O, with O at 0.47 Å beneath it as cut"}, "method": {"name": "r²SCAN on a slab", "program": "dft", "known_error": "In our r²SCAN tests on four faces of Fe and Ni, work functions were 0.25 to 1.0 eV too low, and Fe's mean surface energy matched measurement; other magnets' are untested."}, "notes": ["The slab was started in the crystal's magnetic order, and no other was tried at the face.", "The surface stress is rough: in our test on one face of a metal, it went from 0.8 to 1.9 N/m with the mesh and the thickness.", "The moments are sizes, for each element's outermost atoms, however deep those lie. Each is within a sphere whose radius is about 0.4 of its atom's shortest bond, so a change in that bond at the face changes the value by that alone.", "The cut leaves half of one plane on each side, and a face that ends in a whole plane can have very different values.", "The cut breaks 25.9 Sr–O (2.48 to 2.81 Å) and 5.2 Ru–O (1.97 Å) bonds per nm², for the two new faces together.", "The slab is bare and stoichiometric. A learned potential (PET-OMat) chose its cut and starting positions, from which r²SCAN relaxed it. A reconstruction may have been missed, and no other thickness was tried.", "The remaining notes are on the crystal's structure and ground state.", "Without a U, r²SCAN can turn an insulating oxide or halide with moments into a metal.", "r²SCAN can give a metal moments that are too large, or that the real one lacks, and can choose the wrong order."], "caution": "The crystal's structure or ground state is in some doubt; see the notes after the results.", "structure": {"cell": {"a": 16.791, "b": 5.599, "c": 6.883, "beta": 113.98}, "sites": [["Sr", "4i", 0.118, 0, 0.7122], ["Sr", "4i", 0.2124, 0, 0.2888], ["Sr", "4i", 0.4508, 0, 0.7108], ["Sc", "2a", 0, 0, 0], ["Ru", "4i", 0.3328, 0, 0.0015], ["O", "4e", 0.25, 0.25, 0], ["O", "4i", 0.0587, 0, 0.3334], ["O", "4i", 0.2805, 0, 0.6835], ["O", "4i", 0.3839, 0, 0.3171], ["O", "8j", 0.0855, 0.2583, -0.0025]], "relaxed_in": "r²SCAN", "starting_structure": "a guess, made by putting other elements into another crystal's structure, and relaxing or resizing it with learned potentials", "slab": {"atoms": 42, "thickness_A": 15.3, "surface_cell": {"a": 5.6, "b": 6.88, "gamma": 90.0}}}, "values": {"surface_energy_J_per_m2": 1.37, "work_function_eV": 3.37, "tensile_surface_stress_averaged_over_directions_N_per_m": -0.5, "outer_atoms_move_out_from_slab_middle_A": {"O": -0.31}, "moment_within_spheres_of_topmost_atoms_μB": {"Ru": 1.31}, "their_moment_within_spheres_in_the_crystal_μB": {"Ru": 1.31}}, "ground_state": {"method": "r²SCAN", "program": "dft", "energy_above_hull_meV_per_atom": 0, "magnetic_order": "ferromagnetic", "kind_of_order_is_decided_in_this_method": false}, "notes_on_the_results": {"notes": ["The remaining notes are on the crystal's structure and ground state.", "The magnetic order is undecided, since the lowest states are too close to rank with confidence.", "The ground state leaves out spin–orbit coupling, which is strong on Ru, and can change or remove the moments, and with them the order and any gap."]}, "run_times": {"this_property": ["The learned potential PET-OMat, first guess at the structure, which DFT may not use (21 atoms): 10 s on 4 vCPUs (AMD EPYC).", "The learned potential PET-OMat, screening and relaxations of candidate slabs, 4 runs: from 90 s (at most 168 atoms, 1 face) to 9.0 min (at most 96 atoms, 16 faces) on 16 vCPUs, summing to 16 min.", "r²SCAN relaxation in a fixed cell, 4 runs (spin-polarised, cell with vacuum): from 1.7 min (42 atoms, 49 k-points, 5 steps) to 8.8 min (84 atoms, 15 k-points, 8 steps) on 16 vCPUs (AMD EPYC), summing to 18 min.", "r²SCAN single point, 8 runs (spin-polarised): from 89 s (21 atoms, 1,100 k-points) to 16 min (84 atoms, 35 k-points, cell with vacuum) on 16 vCPUs (AMD EPYC), summing to 35 min.", "r²SCAN single point with band energies (42 atoms, 56 k-points, bands at 20 k-points, spin-polarised, cell with vacuum): 6.1 min on 16 vCPUs (AMD EPYC).", "Together these used 20 vCPU-hours.", "These runs were for 4 cuts of its faces together."]}}